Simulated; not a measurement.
{"formula": "CaSc2ZrO6", "space_group": "R3", "property": "piezoelectric response", "method": {"name": "r²SCAN, from the Berry phases and stresses of strained cells, the Born charges and the vibrations at Γ, at 0 K", "program": "dft", "known_error": "In our tests of r²SCAN on three crystals like wurtzite, d₃₃ was 2 to 20% from the measured one, and a soft crystal's coefficients, or those whose electrons' and atoms' parts largely cancel, can be much further off."}, "notes": ["The coefficients are the independent ones of one domain, in Voigt's notation, with x along a and y in the plane of a and b. e is for a held strain, and d for a free crystal. Both change sign in the inverted crystal.", "The remaining notes are on the crystal's structure and ground state.", "The gap in r²SCAN is typically 20 to 30% too narrow, by our tests."], "caution": "Some of these results are doubtful; see the notes after them.", "values": {"largest_longitudinal_e_C_per_m2": 0.86, "largest_longitudinal_d_pC_per_N": 4.5, "largest_shear_d_pC_per_N": 5.1, "size_of_hydrostatic_d_pC_per_N": 3.2, "largest_longitudinal_g_mV_m_per_N": 28.0, "largest_thickness_coupling_k2_percent": 2.1, "largest_shear_thickness_coupling_k2_percent": 1.2, "largest_clamped_film_e31f_C_per_m2": 0.41, "largest_harvesting_figure_GPa": 1.1, "e_C_per_m2": {"e11": -0.24, "e14": 0.05, "e15": 0.18, "e22": 0.04, "e31": 0.14, "e33": 0.86}, "d_pC_per_N": {"d11": -1.8, "d14": 1.1, "d15": 2.9, "d22": 0.4, "d31": -0.7, "d33": 4.5}, "elastic_constants_GPa": {"C11": 299, "C12": 145, "C13": 97.5, "C33": 220, "C44": 74.6, "C14": 9.9, "C15": 7.7}}, "structure": {"cell": {"a": 5.476, "c": 14.448}, "sites": [["Ca", "3a", 0, 0, 0], ["Sc", "3a", 0, 0, 0.2203], ["Sc", "3a", 0, 0, 0.7224], ["Zr", "3a", 0, 0, 0.5124], ["O", "9b", 0.0236, 0.3503, 0.7896], ["O", "9b", 0.0767, 0.7132, 0.2839]], "relaxed_in": "r²SCAN", "starting_structure": "a calculated one from the Alexandria database"}, "ground_state": {"method": "r²SCAN", "program": "dft", "energy_above_hull_meV_per_atom": 41, "magnetic_order": "none"}, "notes_on_the_results": {"notes": ["The longitudinal e is largest in size along c, at +0.86 C/m². Of that, +0.02 comes from the electrons with the atoms held, and +0.84 from the atoms' shifts, to which the vibration at 232 cm⁻¹ (28% Ca, 27% Sc, 23% Zr and 22% O, by kinetic energy) gives +0.96.", "A plate's most nearly longitudinal thickness vibration has a coupling k² of up to 2.1%, with the plate's normal along c. Along it, the static permittivity with the cell held is 17.7, and the stiffness against stretching is 220 GPa. A shear thickness vibration's k² is up to 1.2%, with the normal along (x, y, z) = (−0.41, 0.60, 0.68). Its motion is along (x, y, z) = (0.40, −0.43, 0.81), with an e of 0.38 C/m² in size and a stiffness at zero field of 77.2 GPa. The static permittivity along that normal is 17.6.", "In a film that its substrate holds in the plane, the transverse coefficient e₃₁,f, which is the charge on its faces for a stretch in the plane, is up to 0.41 C/m² in size, with the film's normal along (x, y, z) = (0.42, 0.91, 0.00). With that normal, e₃₁,f is −0.41 C/m² for a stretch along (x, y, z) = (0.89, −0.41, 0.17), against −0.08 for one across that. Of the −0.41, −0.23 comes from the electrons with the atoms held, and −0.18 from the atoms' shifts, to which the vibration at 335 cm⁻¹ (50% O, 35% Sc and 13% Zr, by kinetic energy) gives −0.33. The harvesting figure e₃₁,f²/ε is up to 1.1 GPa, with the normal along (x, y, z) = (0.42, 0.91, 0.06), where the film's relative permittivity is 17.5.", "In size, the largest longitudinal d is 4.5 pC/N, along c. The largest voltage coefficient g of a plate with electrodes on its faces, which is d over the free crystal's permittivity, both along its normal, is 28.0 mV m/N, along c. The largest shear coefficient of any cut is 5.1 pC/N in size, with the field along (x, y, z) = (0.77, 0.19, 0.61), and the shear in a plane that contains the field. The hydrostatic coefficient, which is the polarisation that an equal pressure on all sides gives, is 3.2 pC/N in size. For a field along the polar axis, in whichever sense gives the larger result, the least of the three principal strain coefficients is −0.7 pC/N. That is no further from zero than its error of 0.8 pC/N, so its sign isn't settled."]}, "run_times": {"this_property": ["r²SCAN DFPT Γ-point phonons, permittivity and Born charges with their ground state (10 atoms, 98 k-points, further k-points of its own for the field's response): 40 s on 16 vCPUs (Intel Xeon).", "r²SCAN single point with Berry-phase polarisation, 5 runs (10 atoms, 5×5×5 k-mesh): 16 to 20 s each on 4 vCPUs (Intel Xeon), summing to 95 s.", "Together these used 17 vCPU-minutes."]}}